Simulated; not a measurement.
{"formula": "Nb2RhAl3", "space_group": "P6_3/mmc", "property": "electric field gradients and quadrupole couplings", "method": {"name": "r²SCAN", "program": "dft", "known_error": "In our tests on 74 crystals, 83 quadrupole couplings of various elements lay typically 10% from the measured ones, and within 25% four times in five, though small ones can be far off."}, "notes": ["The gradients are for atoms at rest. Vzz is the tensor's principal value of largest size. A coupling is the size of eQVzz/h, for the isotope's tabulated quadrupole moment Q (Stone, IAEA, INDC(NDS)-0833, 2021)."], "caution": "Some of these results are doubtful; see the notes after them.", "values": {"sites": {"Nb": {"Vzz_1e21_V_per_m2": -0.41, "asymmetry": 0.0, "isotope": "93Nb", "quadrupole_coupling_size_MHz": 3.18, "highest_NQR_line_MHz": 0.529}, "Rh": {"Vzz_1e21_V_per_m2": 3.33, "asymmetry": 0.0}, "Al": {"Vzz_1e21_V_per_m2": -1.23, "asymmetry": 0.09, "Vzz_axis": "along c", "isotope": "27Al", "quadrupole_coupling_size_MHz": 4.36, "highest_NQR_line_MHz": 1.31}}}, "structure": {"cell": {"a": 5.203, "c": 7.885}, "sites": [["Nb", "4f", "1/3", "2/3", 0.0724], ["Rh", "2a", 0, 0, 0], ["Al", "6h", 0.8307, 0.6614, 0.25]], "relaxed_in": "r²SCAN", "starting_structure": "a calculated one from the Open Quantum Materials Database"}, "ground_state": {"method": "r²SCAN", "program": "dft", "energy_above_hull_meV_per_atom": 0, "magnetic_order": "none"}, "notes_on_the_results": {"notes": ["By Löwdin's projections, Al's p orbital along the axis of Vzz holds 0.87 electrons, and the two across it 0.74 each on average. These counts move charge from anions to cations, so they compare only between sites with like neighbours, and to about 0.03 electron. In our tests an imbalance of under 0.2 electron followed the gradient poorly.", "At Nb and Rh, a coarser mesh of k-points may change the gradient by up to a quarter, or by 0.04 × 10²¹ V/m² where it is small."]}, "run_times": {"this_property": ["r²SCAN single point with electric field gradients (12 atoms, 1,152 k-points): 6 s on 16 vCPUs (AMD EPYC).", "r²SCAN single point with electric field gradients (12 atoms, 700 k-points): 10 s on 4 vCPUs (AMD EPYC).", "r²SCAN single point (12 atoms, 700 k-points): 17 s on 4 vCPUs (AMD EPYC).", "Together these used 3.4 vCPU-minutes."]}}